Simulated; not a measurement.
{"formula": "CaPbZn2F8", "space_group": "I-4", "property": "Bader charges", "method": {"name": "r²SCAN, with Bader's analysis of the density", "program": "our DFT code", "known_error": "In our tests on over 100 crystals, our DFT code's and VASP's mean charges of an element differed by 0.01 e in the median, and by about 0.3 e at most, in perchlorates, where our DFT code's match a calculation with all the electrons."}, "notes": ["A Bader charge is not an oxidation state: in a salt it's usually smaller, and in an alloy it also counts how the atoms share the space.", "Our own script averages the atoms' charges, and gives any maximum of the density on a bond between two like atoms of a non-metal or metalloid to those atoms.", "The values leave out spin–orbit coupling.", "The remaining notes are on the crystal's structure and ground state.", "Without spin–orbit coupling, the gap in r²SCAN of a halide of Tl or Pb is typically about 10% too narrow.", "With spin–orbit coupling a gap in r²SCAN is usually too narrow, so it needn't be nearer the real one than the gap without."], "values": {"mean_charges_e": {"Ca": 1.71, "Pb": 1.65, "Zn": 1.49, "F": -0.79}, "mean_basin_volumes_Å3": {"Ca": 11.4, "Pb": 19.5, "Zn": 10.0, "F": 14.3}}, "structure": {"cell": {"a": 5.382, "c": 11.428}, "sites": [["Ca", "2a", 0, 0, 0], ["Pb", "2c", 0, 0.5, 0.25], ["Zn", "2b", 0, 0, 0.5], ["Zn", "2d", 0, 0.5, 0.75], ["F", "8g", 0.158, 0.2442, 0.8414], ["F", "8g", 0.183, 0.7463, 0.419]], "relaxed_in": "r²SCAN", "starting_structure": "a calculated one from the Alexandria database"}, "ground_state": {"method": "r²SCAN", "program": "our DFT code", "energy_above_hull_meV_per_atom": 29, "magnetic_order": "none"}, "run_times": {"this_property": ["Our DFT code, r²SCAN single point with Bader charges (12 atoms, 245 k-points): 28 s on 4 vCPUs (Intel Xeon)."]}}